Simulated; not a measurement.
{"formula": "K2UNp2Se6", "space_group": "C2/m", "property": "band gap", "method": {"name": "HSE06, without phonons or spin–orbit coupling", "program": "dft", "known_error": "We have no test on such magnets, and in our tests on four magnetic dioxides of actinides HSE06 missed the measured gap by 0.3 eV on average."}, "notes": ["Whether the gap is direct is judged in the zone of the magnetic cell, which is twice as large as the crystal's primitive cell and folds its bands.", "Spin–orbit coupling, which is left out, splits a partly filled f shell, and may change this gap markedly.", "The remaining notes are on the crystal's structure and ground state.", "A partly filled 5f shell has several states in r²SCAN, and a calculation can end in one that is up to 0.1 eV per atom above the lowest, with another gap and another ranking of the magnetic orders.", "The ground state's moments on uranium and neptunium are the spins alone, without the orbital moments that spin–orbit coupling brings. The real moments on uranium and neptunium, and their order, may be quite different, or they may vanish.", "r²SCAN puts the filled 5f levels of uranium and neptunium too high and the empty ones too low, so the real gap may be much wider than r²SCAN's.", "r²SCAN+rVV10 can choose the wrong magnetic order, or give one to a crystal that really has none."], "caution": "The crystal's structure or ground state is in some doubt; see the notes after the results.", "values": {"band_gap_eV": 1.75, "gap_type": "indirect", "least_direct_gap_eV": 1.99, "band_gap_with_spin_orbit_eV": null}, "structure": {"cell": {"a": 7.375, "b": 12.7, "c": 7.994, "beta": 107.93}, "sites": [["K", "4g", 0, 0.1688, 0], ["U", "2c", 0, 0, 0.5], ["Np", "4h", 0, 0.3337, 0.5], ["Se", "4i", 0.2547, 0, 0.2943], ["Se", "8j", 0.2328, 0.163, 0.7064]], "relaxed_in": "r²SCAN+rVV10", "starting_structure": "a calculated one from the Alexandria database"}, "ground_state": {"method": "r²SCAN+rVV10", "program": "dft", "energy_above_hull_meV_per_atom": 11, "band_gap_eV": 0.57, "band_gap_with_spin_orbit_eV": 0.48, "magnetic_order": "antiferromagnetic"}, "notes_on_the_results": {"notes": ["HSE06 with spin–orbit coupling isn't set up here for magnets. The change that the coupling makes in r²SCAN+rVV10 would leave a gap of 1.66 eV, but what it does to this partly filled shell there needn't hold in HSE06.", "The remaining notes are on the crystal's structure and ground state.", "In its magnetic order, a distortion strains the crystal by up to 0.4%, which is averaged out in the structure that is given.", "The ground state's band edges weren't searched for again with spin–orbit coupling, so its gap with that may be too wide."]}, "run_times": {"this_property": ["HSE06 single point with band energies, with its SCF unconverged, 2 runs (22 atoms, 12 k-points, bands at 8 k-points, spin-polarised): 3.8 to 7.6 min each on 32 vCPUs.", "PBEsol+U single point, with its SCF unconverged (22 atoms, 4 k-points, spin-polarised): 4.0 min on 16 vCPUs (Intel Xeon).", "PBEsol+U single point, 2 runs (22 atoms, 4 k-points, spin-polarised): 26 s to 17 min each on 4 vCPUs.", "PBEsol+U search for the lowest filling of the orbitals (22 atoms, 4 k-points, spin-polarised, light settings): 6.0 min on 4 vCPUs (AMD EPYC).", "HSE06 single point with band energies (22 atoms, 12 k-points, bands at 8 k-points, spin-polarised): 78 min on 32 vCPUs (AMD EPYC).", "Together these used 51 vCPU-hours."]}}